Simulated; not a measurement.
{"formula": "Pt8Al", "space_group": "I4/mmm", "property": "plasma frequency and Fermi velocity", "method": {"name": "r²SCAN", "program": "The DFT code and BoltzTraP2 26.3.1", "known_error": "In our tests on 28 metals, its plasma frequencies missed the measured ones by 13% in the median and were mostly too high, most of all in the magnets Fe and FeSn, at 1.7 and 2.6 times the measured."}, "notes": ["BoltzTraP2 interpolated the bands from 997 irreducible k-points. The sums over the Fermi surface are at 300 K, without spin–orbit coupling. The plasma frequency is Drude's, unscreened. All electrons are taken to have one mean free path λ, which isn't calculated. Correlations that make electrons heavier are left out."], "values": {"plasma_frequency_eV": 6.16, "rms_fermi_velocity_1e5_m_per_s": 4.57, "resistivity_times_mean_free_path_1e-16_ohm_m2": 6.75, "lowest_plasma_frequency_eV": 5.9, "highest_plasma_frequency_eV": 6.65, "resistivity_times_mean_free_path_along_best_axis_1e-16_ohm_m2": 6.03, "resistivity_times_mean_free_path_along_worst_axis_1e-16_ohm_m2": 7.18}, "structure": {"cell": {"a": 8.32, "c": 3.908}, "sites": [["Pt", "8h", 0.3378, 0.3378, 0], ["Pt", "8i", 0.3287, 0, 0], ["Al", "2a", 0, 0, 0]], "relaxed_in": "r²SCAN", "starting_structure": "a calculated one from the Open Quantum Materials Database"}, "ground_state": {"method": "r²SCAN", "program": "dft", "energy_above_hull_meV_per_atom": 0, "magnetic_order": "none"}, "notes_on_the_results": {"notes": ["The plasma frequency is 5.90 eV in the ab plane and 6.65 along c, with a root mean square of 6.16. On their own k-mesh, these sums have 1.04 states per eV and atom at the Fermi level.", "The resistivity times λ is 7.18 × 10⁻¹⁶ Ω m² in the ab plane and 6.03 along c, with a harmonic mean of 6.75."]}, "run_times": {"this_property": ["r²SCAN single point with band energies (9 atoms, 320 k-points, bands at 78 k-points): 11 s on 4 vCPUs (AMD EPYC).", "r²SCAN single point with band energies, 6 runs (9 atoms, 320 k-points): from 10 s (bands at 159 k-points) to 30 s (bands at 997 k-points) on 16 vCPUs (AMD EPYC), summing to 92 s.", "BoltzTraP2, band interpolation and Boltzmann transport, 4 runs (9 atoms, 8 bands): from 9 s (78 irreducible k-points) to 17 s (997 irreducible k-points) on 4 vCPUs, summing to 49 s.", "Together these used 29 vCPU-minutes."]}}